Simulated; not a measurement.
{"material": "HfO2 with Sc on 6.25% of the cation sites and Ta on 6.25% of the cation sites, stress-free", "series": ["Fluorite oxides with 2 Sc on cation sites and 2 Ta on cation sites, in a cell of 32 formula units, stress-free: the host changes", "HfO2 with 2 X on cation sites and 2 Ta on cation sites, in a cell of 32 formula units, stress-free: the element X changes", "HfO2 with 2 Sc on cation sites and 2 X on cation sites, in a cell of 32 formula units, stress-free: the element X changes", "HfO2 with n Sc on cation sites and n Ta on cation sites, in a cell of 32 formula units, stress-free: the number n changes"], "method": "Plane-wave PAW DFT in our DFT code, with static nuclei, in a neutral periodic cell of 32 formula units, Hf28Sc2Ta2O64. Structures were searched with the learned potential PET-MAD, which also proposed the steps, and relaxed on r²SCAN+rVV10's forces at the k-point (¼, ¼, ¼). Values in r²SCAN, PBEsol and LDA are each relaxed again in that functional, on its own lattice, and HSE06's are single points on the r²SCAN+rVV10 structures. Energies, gaps and charges are taken on four k-points that include Γ, after a search for lower electronic states, which also tries spin in the main method, and in the others if the gap is narrow. A gap is between the last filled and the first empty level there, a defect's included. The smooth cutoff is centred at 570 eV, or 510 eV in HSE06. The cell's edges are free and its angles held. The polar phase's long axis is a, its polar and spacer layers alternate along b, and its polar axis is c. Space groups are those of the pure oxides. The starting state was tested for a plateau by relaxing its atoms further, towards 0.001 eV/Å, and then its cell if they moved, and any fall of over 0.5 meV per formula unit was kept. The reversed states and any minimum on a route weren't tested so. The cations are in one fixed quasi-random arrangement. Coordinations are Hoppe's effective ones, with their weighted bond lengths. The dopants' and vacancies' sites aren't searched again in the reversed state, so it can differ in energy. Uniform reversal is a climbing elastic band on which the rows of anions along c are held in step, as is the ions' net shift along a and b. The atoms are otherwise free. A barrier is its top over the starting state. That top wasn't tested for a second unstable direction, so a lower way may lie beside it. The polarisation is half the charge that a reversal moves along c, by Berry phases. Those phases, and the images' and the reversed state's energies, are at (¼, ¼, ¼). The steepest slope is the field along c at which the band's own path would run downhill throughout. Nothing is relaxed in a field, so it only estimates the intrinsic coercive field. Real films switch by nuclei and moving walls, at lower fields. The free path holds no atoms, and its barrier depends on the cell's size. It was searched with PET-MAD, on which its way between the saddles rests. The other methods have only the saddle that is highest in the main one.", "known_errors": ["The checks against measurements give mean differences, for r²SCAN+rVV10 unless another method is named. Our marks were set beforehand. A value's is in brackets, and changes between compositions or stresses have to be within 50% of their size, with 80% going the right way.", "The polarisation by the tetragonal route, against spontaneous ones inferred from Y-doped HfO2 films: 12% off on 3 values (mark 20%). This met our marks.", "That polarisation, against √3 times the remanent one of (111) HfO2 films with Ce, Y or Zr: 2.1 times as large on 5 values (mark 20%); the changes are 46% off; 2 of 2 go the right way. This missed our marks. A remanent value counts only the part of a film that is polar and switches.", "The steepest slope of a uniform reversal's energy against its polarisation, on the route where it's least, against the coercive fields along c of (111) HfO2 films with Ce, Y or Zr: 7.7 times as large on 5 values (mark 50%). This missed our marks. Films switch by nuclei and moving walls.", "Barriers have no measured values. Other dopants weren't checked, nor the effects of vacancies or strain.", "VASP's r²SCAN+rVV10 differs by 4% on 22 barriers (of 74 meV per formula unit on average).", "In undoped crystals, on 24 barriers (of 106 meV per formula unit on average), the differences from the RPA are 5% for r²SCAN+rVV10, 7% for r²SCAN, 5% for PBEsol, 9% for LDA and 12% for HSE06.", "The free path is searched twice, the second time harder, and the lower sound one is kept. ", "Our DFT code warns that the Berry phases' mesh is coarse, but 2×2×4 k-points changed 15 polarisations by 0.3% at most.", "Another quasi-random arrangement of the dopants changed 48 uniform barriers by 11% on average, and 37 meV per formula unit at most."], "starting_state": {"r²SCAN+rVV10": {"a_b_c_A": [5.223, 5.006, 5.035], "volume_per_cation_site_A3": 32.91, "by_element": {"Sc": {"coordination": 6.6, "bond_A": 2.153, "bader_charge_e": 2.13}, "Hf": {"coordination": 6.8, "bond_A": 2.129, "bader_charge_e": 2.73}, "Ta": {"coordination": 6.7, "bond_A": 2.045, "bader_charge_e": 3.04}, "O": {"coordination": 3.4, "bond_A": 2.123, "bader_charge_e": -1.36}}, "mean_anion_shifts_from_fluorite_A": {"tetragonal_along_a": 0.352, "polar_along_c": 0.286, "antipolar_along_c": 0.286}}, "gap_eV": {"r²SCAN+rVV10": 4.25, "HSE06": 5.4}}, "uniform_reversal": {"by the tetragonal structure": {"motion": "The threefold oxygens go back through their fluorite sites, and the same layers end polar.", "barrier_meV_per_formula_unit": {"r²SCAN+rVV10": 83.5, "r²SCAN": 83.7, "PBEsol": 78.2, "LDA": 79.2, "HSE06": 77.0}, "polarisation_uC_per_cm2": {"r²SCAN+rVV10": 54.5, "r²SCAN": 52.4, "PBEsol": 54.8, "LDA": 57.3}, "steepest_slope_as_a_field_there_and_back_MV_per_cm": {"r²SCAN+rVV10": [17.5, 20.0], "r²SCAN": [16.3, 20.5], "PBEsol": [17.4, 19.1], "LDA": [18.2, 20.0]}, "reversed_state's_energy_meV_per_formula_unit": {"r²SCAN+rVV10": -1.2, "r²SCAN": -1.0, "PBEsol": -1.0, "LDA": -1.1}, "r²SCAN+rVV10": {"tetragonal_minimum": "yes", "anions'_mean_travel_against_the_cations_A": 0.572, "effective_charge_of_an_anion_over_that_travel_e": -1.95, "images": {"charge_switched_uC_per_cm2": [0.0, 7.4, 14.9, 22.7, 30.8, 38.6, 56.2, 66.5, 73.9, 85.7, 94.4, 101.6, 109.0], "energy_meV_per_formula_unit": [0.0, 10.4, 34.9, 61.0, 76.7, 80.6, 76.5, 80.3, 83.6, 69.1, 37.5, 10.2, -1.2], "largest_force_left_eV_per_A": 0.04}}, "top": {"r²SCAN+rVV10": {"a_b_c_A": [5.195, 5.045, 5.046], "volume_per_cation_site_A3": 33.07, "by_element": {"Sc": {"coordination": 6.1, "bond_A": 2.139, "bader_charge_e": 2.14}, "Hf": {"coordination": 6.4, "bond_A": 2.124, "bader_charge_e": 2.74}, "Ta": {"coordination": 5.4, "bond_A": 1.988, "bader_charge_e": 3.03}, "O": {"coordination": 3.1, "bond_A": 2.114, "bader_charge_e": -1.36}}, "mean_anion_shifts_from_fluorite_A": {"tetragonal_along_a": 0.3, "polar_along_c": -0.096, "antipolar_along_c": -0.063}}, "gap_eV": {"r²SCAN+rVV10": 4.38, "HSE06": 5.54}}}, "with the layers changing roles": {"motion": "The spacer layers turn polar as the polar ones turn into spacers. Halfway is the Pbcn structure, or the tetragonal one where the antipolar shift vanishes.", "barrier_meV_per_formula_unit": {"r²SCAN+rVV10": 83.0, "r²SCAN": 56.7, "PBEsol": 81.3, "HSE06": 43.8}, "HSE06_along_the_band": {"about": "The r²SCAN+rVV10 top is image 8, where the start is 0. HSE06 was run on each inner image whose r²SCAN+rVV10 energy over the start is positive and exceeds 80% of HSE06's at that top, and its highest counts as its top. Its own path wasn't relaxed.", "energy_by_image_meV_per_formula_unit": {"2": 29.7, "3": 43.0, "4": 40.0, "5": 8.6, "6": -15.9, "7": 9.3, "8": 40.4, "9": 43.8, "10": 31.1}}, "polarisation_uC_per_cm2": {"r²SCAN+rVV10": 54.3, "r²SCAN": 52.3, "PBEsol": 54.7, "LDA": 57.2}, "steepest_slope_as_a_field_there_and_back_MV_per_cm": {"r²SCAN+rVV10": [16.0, 15.6], "r²SCAN": [20.4, 19.7], "PBEsol": [15.7, 15.2], "LDA": [21.0, 20.4]}, "reversed_state's_energy_meV_per_formula_unit": {"r²SCAN+rVV10": 1.0, "r²SCAN": 1.1, "PBEsol": 1.0, "LDA": 1.0}, "antipolar_shift_near_halfway_A": {"r²SCAN+rVV10": 0.4, "r²SCAN": 0.41, "PBEsol": 0.4, "LDA": 0.39}, "r²SCAN+rVV10": {"anions'_mean_travel_against_the_cations_A": 0.57, "effective_charge_of_an_anion_over_that_travel_e": -1.95, "images": {"charge_switched_uC_per_cm2": [0.0, 10.4, 21.3, 30.3, 38.1, 48.3, 54.1, 60.0, 70.1, 78.2, 87.3, 98.2, 108.5], "energy_meV_per_formula_unit": [0.0, 15.9, 50.5, 74.9, 83.1, 68.1, 54.2, 68.5, 83.1, 75.1, 51.3, 17.1, 1.0], "largest_force_left_eV_per_A": 0.04}}, "top": {"r²SCAN+rVV10": {"a_b_c_A": [5.49, 4.984, 5.105], "volume_per_cation_site_A3": 34.92, "by_element": {"Sc": {"coordination": 5.9, "bond_A": 2.118, "bader_charge_e": 2.14}, "Hf": {"coordination": 5.8, "bond_A": 2.085, "bader_charge_e": 2.74}, "Ta": {"coordination": 5.7, "bond_A": 1.986, "bader_charge_e": 3.05}, "O": {"coordination": 2.9, "bond_A": 2.079, "bader_charge_e": -1.36}}, "mean_anion_shifts_from_fluorite_A": {"tetragonal_along_a": 0.478, "polar_along_c": -0.095, "antipolar_along_c": 0.31}}, "gap_eV": {"r²SCAN+rVV10": 4.69, "HSE06": 5.85}}}, "across the cation planes": {"motion": "The threefold oxygens go on through a plane of cations, by the Pbcm structure. That moves charge the opposite way to the other two routes.", "barrier_meV_per_formula_unit": {"r²SCAN+rVV10": 161.0, "r²SCAN": 173.8, "PBEsol": 162.5, "LDA": 159.3, "HSE06": 190.9}, "polarisation_uC_per_cm2": {"r²SCAN+rVV10": 68.1, "r²SCAN": 69.6, "PBEsol": 67.9, "LDA": 67.5}, "steepest_slope_as_a_field_there_and_back_MV_per_cm": {"r²SCAN+rVV10": [17.4, 17.4], "r²SCAN": [18.4, 18.2], "PBEsol": [18.0, 17.9], "LDA": [18.5, 18.4]}, "reversed_state's_energy_meV_per_formula_unit": {"r²SCAN+rVV10": 0.6, "r²SCAN": 0.7, "PBEsol": 0.6, "LDA": 0.5}, "r²SCAN+rVV10": {"anions'_mean_travel_against_the_cations_A": 0.687, "effective_charge_of_an_anion_over_that_travel_e": -2.04, "images": {"charge_switched_uC_per_cm2": [0.0, 8.1, 18.7, 32.6, 49.3, 67.8, 86.5, 103.4, 117.4, 128.1, 136.3], "energy_meV_per_formula_unit": [0.0, 10.7, 42.7, 92.3, 140.8, 160.9, 140.8, 93.2, 43.8, 11.3, 0.6], "largest_force_left_eV_per_A": 0.03}}, "top": {"r²SCAN+rVV10": {"a_b_c_A": [5.248, 4.961, 4.939], "volume_per_cation_site_A3": 32.15, "by_element": {"Sc": {"coordination": 5.8, "bond_A": 2.117, "bader_charge_e": 2.12}, "Hf": {"coordination": 6.2, "bond_A": 2.116, "bader_charge_e": 2.72}, "Ta": {"coordination": 5.8, "bond_A": 1.998, "bader_charge_e": 3.02}, "O": {"coordination": 3.1, "bond_A": 2.094, "bader_charge_e": -1.35}}, "mean_anion_shifts_from_fluorite_A": {"tetragonal_along_a": 0.367, "polar_along_c": 0.615, "antipolar_along_c": 0.616}}, "gap_eV": {"r²SCAN+rVV10": 4.26, "HSE06": 5.29}}}}, "easiest_uniform_route": {"r²SCAN+rVV10": "with the layers changing roles or by the tetragonal structure (within 2 meV)", "r²SCAN": "with the layers changing roles", "PBEsol": "by the tetragonal structure", "LDA": "by the tetragonal structure", "HSE06": "with the layers changing roles"}, "lowest_free_path_found": {"search": "PET-MAD relaxed 14 paths, towards 3 reversed states. The one that was kept, by its r²SCAN+rVV10 top, began as the route across the cation planes, taken by single rows of oxygen. It has 2 high summits in PET-MAD, of which r²SCAN+rVV10 refined 2.", "barrier_meV_per_formula_unit": {"r²SCAN+rVV10": 56.5, "PBEsol": 55.6, "LDA": 55.1}, "PET-MAD": {"deepest_well_on_the_way_under_both_polar_states_meV_per_formula_unit": 13}, "r²SCAN+rVV10": {"barrier_eV_per_cell": 1.81, "barrier_over_the_lowest_uniform_one": 0.68, "rows_of_oxygen_at_the_top": {"under a fifth of the way": 0, "on their way": 2, "over four fifths of the way": 6}}, "top": {"r²SCAN+rVV10": {"a_b_c_A": [5.215, 4.98, 5.03], "volume_per_cation_site_A3": 32.66, "by_element": {"Sc": {"coordination": 6.3, "bond_A": 2.139, "bader_charge_e": 2.13}, "Hf": {"coordination": 6.7, "bond_A": 2.13, "bader_charge_e": 2.73}, "Ta": {"coordination": 6.3, "bond_A": 2.024, "bader_charge_e": 3.03}, "O": {"coordination": 3.3, "bond_A": 2.118, "bader_charge_e": -1.35}}, "mean_anion_shifts_from_fluorite_A": {"tetragonal_along_a": 0.317, "polar_along_c": 0.846, "antipolar_along_c": 0.842}}, "gap_eV": {"r²SCAN+rVV10": 4.24, "HSE06": 5.38}}}, "changes": {"from": "HfO2, stress-free", "the barrier to uniform reversal by the tetragonal structure, in meV per formula unit": {"r²SCAN+rVV10": -2.1, "r²SCAN": -0.9, "PBEsol": -1.6, "LDA": 0.3, "HSE06": -3.2, "methods_agree_on_the_sign": "too close to tell"}, "the barrier to uniform reversal with the layers changing roles, in meV per formula unit": {"r²SCAN": -8.8, "PBEsol": -9.0, "HSE06": -8.2, "methods_agree_on_the_sign": "yes"}, "the barrier to uniform reversal across the cation planes, in meV per formula unit": {"r²SCAN+rVV10": -6.7, "r²SCAN": -8.2, "PBEsol": -8.0, "LDA": -6.9, "HSE06": -9.2, "methods_agree_on_the_sign": "yes"}, "the barrier on the lowest free path found, in meV per formula unit": {"r²SCAN+rVV10": -4.4, "PBEsol": -4.4, "LDA": -4.6, "methods_agree_on_the_sign": "yes among these, but there is no value in r²SCAN"}, "the polarisation that reverses by the tetragonal structure, in μC/cm²": {"r²SCAN+rVV10": 0.6, "r²SCAN": 0.2, "PBEsol": 0.4, "LDA": 0.4, "methods_agree_on_the_sign": "too close to tell"}, "the polarisation that reverses across the cation planes, in μC/cm²": {"r²SCAN+rVV10": -0.1, "r²SCAN": 0.3, "PBEsol": 0.2, "LDA": 0.1, "methods_agree_on_the_sign": "too close to tell"}}, "r²SCAN+rVV10_structure_at_the_top_with_the_layers_changing_roles": {"cell_A": [[10.979, 0.0, 0.0], [0.0, 9.969, 0.0], [0.0, 0.0, 10.21]], "fractional_positions": {"Sc": "0.0275 0.9952 0.0257; 0.5305 0.4912 0.5263", "Hf": "0.0227 0.0001 0.5243; 0.9699 0.2487 0.2702; 0.9800 0.2532 0.7772; 0.0209 0.4989 0.0226; 0.0218 0.4937 0.5279; 0.9799 0.7558 0.2746; 0.9736 0.7565 0.7782; 0.2256 0.9982 0.2748; 0.2209 0.9991 0.7744; 0.2740 0.2486 0.0224; 0.2774 0.2566 0.5265; 0.2283 0.4955 0.7767; 0.2718 0.7602 0.0307; 0.2721 0.7496 0.5230; 0.5223 0.9968 0.0269; 0.5235 0.9968 0.5234; 0.4767 0.2548 0.2799; 0.4794 0.2554 0.7751; 0.5242 0.5023 0.0228; 0.4827 0.7526 0.2742; 0.7275 0.9968 0.2764; 0.7278 0.9960 0.7771; 0.7733 0.2501 0.0229; 0.7721 0.2562 0.5307; 0.7210 0.4979 0.2745; 0.7308 0.4964 0.7732; 0.7757 0.7599 0.0272; 0.7754 0.7469 0.5213", "Ta": "0.2213 0.4967 0.2734; 0.4681 0.7490 0.7696", "O": "0.1754 0.1111 0.1162; 0.0732 0.1064 0.3590; 0.1780 0.1054 0.6070; 0.0769 0.1087 0.8611; 0.0826 0.3844 0.1779; 0.1668 0.3808 0.4164; 0.0980 0.3686 0.6664; 0.1583 0.3739 0.9219; 0.1804 0.6017 0.1142; 0.0759 0.6032 0.3597; 0.1778 0.6031 0.6112; 0.0745 0.6060 0.8600; 0.1036 0.8644 0.1694; 0.1601 0.8740 0.4230; 0.0840 0.8790 0.6730; 0.1616 0.8732 0.9191; 0.4278 0.1518 0.1091; 0.3256 0.1421 0.3637; 0.4275 0.1431 0.6126; 0.3266 0.1412 0.8617; 0.3273 0.3786 0.1757; 0.4114 0.3744 0.4220; 0.3453 0.3771 0.6717; 0.4083 0.3806 0.9192; 0.4265 0.6485 0.1102; 0.3183 0.6365 0.3526; 0.4263 0.6452 0.6161; 0.3228 0.6479 0.8615; 0.3504 0.8879 0.1656; 0.4106 0.8674 0.4227; 0.3330 0.8681 0.6740; 0.4149 0.8691 0.9157; 0.6738 0.1065 0.1125; 0.5715 0.1016 0.3582; 0.6775 0.0971 0.6067; 0.5747 0.1074 0.8627; 0.5793 0.3832 0.1727; 0.6600 0.3686 0.4170; 0.6041 0.3627 0.6711; 0.6597 0.3823 0.9243; 0.6763 0.6084 0.1078; 0.5749 0.6077 0.3624; 0.6795 0.6045 0.6128; 0.5685 0.6161 0.8527; 0.5964 0.8706 0.1672; 0.6591 0.8717 0.4203; 0.5771 0.8708 0.6781; 0.6615 0.8787 0.9230; 0.9227 0.1448 0.1070; 0.8220 0.1432 0.3652; 0.9261 0.1452 0.6135; 0.8217 0.1500 0.8537; 0.8327 0.3734 0.1716; 0.9128 0.3709 0.4226; 0.8508 0.3846 0.6681; 0.9088 0.3767 0.9210; 0.9296 0.6477 0.1102; 0.8277 0.6402 0.3584; 0.9297 0.6456 0.6100; 0.8233 0.6443 0.8644; 0.8450 0.8774 0.1749; 0.9110 0.8750 0.4218; 0.8328 0.8698 0.6710; 0.9068 0.8806 0.9191"}}, "notes_on_the_results": {"doubts": ["In r²SCAN no saddle was found near the free path's top, so it has no value there."]}, "run_times": ["tighter r²SCAN+rVV10 relaxations of the phases in our DFT code, 15 runs (96 atoms): 58 to 159 s each on 8 vCPUs (AMD EPYC, Intel Xeon).", "one route's r²SCAN+rVV10 relaxations and elastic bands in our DFT code, with starts and steps from PET-MAD, 3 runs (96 atoms): 922 to 1,361 s each on 8 vCPUs (AMD EPYC).", "a search for paths with PET-MAD, and its r²SCAN+rVV10 saddles in our DFT code, 2 runs (96 atoms): 1,020 to 1,401 s each on 16 vCPUs (AMD EPYC).", "r²SCAN+rVV10 single points in our DFT code, with a search for lower electronic states and Bader charges (96 atoms): 1,289 s on 16 vCPUs (AMD EPYC).", "the phases, bands and saddle relaxed again in r²SCAN, in our DFT code, with steps from PET-MAD (96 atoms): 2,662 s on 8 vCPUs (AMD EPYC).", "tighter r²SCAN relaxations of the phases in our DFT code (96 atoms): 1,383 s on 8 vCPUs (Intel Xeon).", "r²SCAN single points in our DFT code, with a search for lower electronic states (96 atoms): 516 s on 16 vCPUs (AMD EPYC).", "the phases, bands and saddle relaxed again in PBEsol, in our DFT code, with steps from PET-MAD (96 atoms): 1,480 s on 8 vCPUs (AMD EPYC).", "tighter PBEsol relaxations of the phases in our DFT code (96 atoms): 385 s on 8 vCPUs (AMD EPYC).", "PBEsol single points in our DFT code, with a search for lower electronic states (96 atoms): 139 s on 16 vCPUs (AMD EPYC).", "the phases, bands and saddle relaxed again in LDA, in our DFT code, with steps from PET-MAD (96 atoms): 1,688 s on 8 vCPUs (AMD EPYC).", "tighter LDA relaxations of the phases in our DFT code (96 atoms): 258 s on 8 vCPUs (Intel Xeon).", "LDA single points in our DFT code, with a search for lower electronic states (96 atoms): 158 s on 16 vCPUs (Intel Xeon).", "HSE06 single points in our DFT code, with a search for lower electronic states (96 atoms): 91 s on one H200.", "r²SCAN+rVV10 single points in our DFT code, with a search for lower electronic states and Berry phases (96 atoms): 1,621 s on 16 vCPUs (AMD EPYC).", "r²SCAN single points in our DFT code, with a search for lower electronic states and Berry phases (96 atoms): 1,370 s on 16 vCPUs (AMD EPYC).", "PBEsol single points in our DFT code, with a search for lower electronic states and Berry phases (96 atoms): 380 s on 16 vCPUs (AMD EPYC).", "LDA single points in our DFT code, with a search for lower electronic states and Berry phases (96 atoms): 418 s on 16 vCPUs (Intel Xeon).", "r²SCAN+rVV10 single points in our DFT code, with a search for lower electronic states, 2 runs (96 atoms): 138 to 150 s each on 16 vCPUs (AMD EPYC).", "HSE06 single points in our DFT code, with a search for lower electronic states (96 atoms): 93 s on one H100."]}